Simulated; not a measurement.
{"formula": "Ag2CuCoO4", "space_group": "P2/m", "property": "band gap", "method": {"name": "HSE06, without phonons or spin–orbit coupling", "program": "dft", "known_error": "In our tests on nine magnetic oxides of copper, HSE06's gap was always wider than the measured one, by 1.4 eV on average."}, "notes": ["Whether the gap is direct is judged in the zone of the magnetic cell, which is twice as large as the crystal's primitive cell and folds its bands.", "If this gap lies between the filled and the empty d levels of Co, HSE06 may overstate it, since in pyrite it sets such levels over 1 eV farther apart than GW does (Zhang and Jiang, 2021, Front. Chem. 9, 747972).", "The remaining notes are on the crystal's structure and ground state.", "r²SCAN binds monovalent Cu in oxides too weakly against divalent Cu and the metal, by about 0.1 eV for each Cu atom in our test against measurement. So it makes Cu₂O unstable against CuO and Cu, though the real one is stable.", "r²SCAN+U can choose the wrong magnetic order, or give one to a crystal that really has none."], "values": {"band_gap_eV": 1.37, "gap_type": "indirect", "least_direct_gap_eV": 1.87, "sizes_of_the_largest_moments_within_atomic_spheres_μB": {"Cu": 1.06, "O": 0.28}}, "structure": {"cell": {"a": 5.057, "b": 2.907, "c": 6.364, "beta": 105.42}, "sites": [["Ag", "1a", 0, 0, 0], ["Ag", "1e", 0.5, 0.5, 0], ["Cu", "1f", 0, 0.5, 0.5], ["Co", "1g", 0.5, 0, 0.5], ["O", "2m", 0.124, 0, 0.3389], ["O", "2n", 0.3968, 0.5, 0.6593]], "relaxed_in": "r²SCAN+U (U = 2.3 eV on Co)", "starting_structure": "a calculated one, made by putting other elements into a structure from the Materials Project or the Crystallography Open Database and relaxing it with the learned potential PET-OMat"}, "ground_state": {"method": "r²SCAN+U", "program": "dft", "energy_above_hull_meV_per_atom": 1, "band_gap_eV": 0.33, "magnetic_order": "antiferromagnetic"}, "run_times": {"this_property": ["HSE06 single point with band energies (16 atoms, 48 k-points, bands at 5 k-points, spin-polarised): 41 s on 16 vCPUs (AMD EPYC)."]}}